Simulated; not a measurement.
{"property": "capture of carriers at a defect's level", "host": "polar orthorhombic HfO₂", "formula": "HfO2", "space_group": "Pca2_1", "defect": "a vacancy of O", "symbol": "v_O", "level": "(-1/-2)", "lies_on": "site 2 of O's 2 kinds (4 Hf at a mean 2.18 Å in the crystal)", "series": ["Capture at the levels of v_O in polar orthorhombic HfO₂", "Capture at the (-1/-2) level of v_O in polar orthorhombic HfO₂, alone and with a neighbouring defect", "Capture at the (-1/-2) level of defects on a site of O in polar orthorhombic HfO₂", "Capture at the (-1/-2) level of a vacancy on an anion's site, in several hosts"], "method": "Every value is calculated by DFT, and not measured, in our plane-wave PAW DFT code. Each is under its method's name: the screened hybrid HSE06; DD-r²SCAN, which is r²SCAN with a share of 1/ε∞ = 0.212 of unscreened exact exchange; the middle-range hybrid HISS; or plain r²SCAN, whose gap is too narrow. The cell has 144 sites, on r²SCAN's lattice, with one mean-value k-point and smooth cutoffs centred on 510 eV (HSE06 and HISS) and 540 eV (DD-r²SCAN and r²SCAN). Each charge's start came from a search of many sites, shapes and spins in r²SCAN and HSE06, on an earlier build. HSE06 relaxed those starts. To find two states that a downhill path joins, one charge's structure is then given the other charge and relaxed. Each method relaxed both states at those spins, and followed each along the line through the minima, with closed shells kept unpolarised. Lower electronic states were searched for at both minima's structures, and not at the other points. The points take a looser SCF tolerance than the default, which moved a test's energy by under 0.2 meV. Where the carrier leaves its orbital on the defect, the difference of the two curves is extended as a straight line. Levels have Kumagai and Oba's correction (Phys. Rev. B 89, 195205), and count from that method's own band edges. The ions beyond the cell are added, as a second vibration that a point charge displaces, to the relaxation energies, Huang–Rhys factors, light, barriers and cross-sections. Cross-sections follow Alkauskas, Yan and Van de Walle (Phys. Rev. B 90, 075202), on each method's anharmonic curves. All take HSE06's electron–phonon coupling with the bands within 26 meV of the edge, uncorrected for the cell's charge, and a point charge's Sommerfeld factor at HSE06's harmonic mean mass. That analysis is by our own code. There is no spin–orbit coupling, dispersion term, vibrational entropy or narrowing of the gap by vibrations.", "lab_check": {"result": "This kind missed most of the marks that were set before it was compared with measurements. Only its levels passed. The figures are HSE06's, mostly for Si, Ge and GaN, and no gate oxide or silicon nitride was checked.", "levels": "Passed in HSE06 and DD-r²SCAN, and missed in the other two. 55 of 57 were found, and missed by 0.13 eV on average (10% of the gap), and by up to 0.67. DD-r²SCAN's missed by 0.13, HISS's by 0.18 and r²SCAN's by 0.28. Differences within a host missed by 0.14 eV, which is 90% of their mean size, though those over 0.2 eV had the right sign in 93% of pairs. The only three in oxides (Ga₂O₃ and ZnO) were all about 0.4 eV too shallow (34 to 71% of their depth). HSE06's gaps of GaN and AlN are 8% too narrow, and the other hybrids' 5 to 16% too wide. Oxides' gaps may be further off.", "relaxation_energies": "Missed. 20 were too large by 0.17 eV on average (53% of the measured mean), as an offset and not a factor, and the other hybrids' were larger still. In GaN about 0.07 eV of that comes from how the measured ones are defined. Changes within a host were good to 28%, and those over 0.1 eV had the right sign in 96% of pairs. Ten phonon energies were 37% too low, largely as they leave out the ions beyond the cell.", "light": "Missed. All 16 energies were too low, by 0.45 eV on average (17%; DD-r²SCAN's missed by 12% and HISS's by 11%) and by up to 1.3 in ZnO, though changes over 0.2 eV within a host all had the right sign. Ten widths in GaN were within 11% on average, but their order was unreliable.", "cross_sections": "Missed badly. 30 of 44 got a value. The 16 that release under three times their relaxation energy were off by a median factor of 10, and by up to 10⁵. The other 14 were off by a median factor of about 6,000, and by up to 10¹⁰ or more, nearly all too low, as were all 7 at attractive centres.", "barriers": "Missed. The cross-sections' own had a value for only 11, which missed by 0.02 eV on average, or as much as their size. Of the 16 classical barriers on the curves, 8 were under 0.1 eV, and the rest were 0.12 to 2.3 eV. So a high barrier or a small cross-section here doesn't show that the real capture is slow."}, "known_error": "A random sample, of 69 levels of 25 defects, was repeated in HSE06 in a cell about twice as large, at one k-point. In gaps over 2 eV the levels moved by 0.3% of the gap on average, the relaxation energies by 1.5% of their mean and the barriers by 5% of theirs. In narrower gaps those were 1.3%, 7% and 27%, the last mostly in a few cases. Cross-sections typically moved under twofold, but at worst by over 10⁵ (in Ge). By the later, fuller set of those repeats, about one in nine distances between the minima, and one in seven Huang–Rhys factors, moved by 10% or more. Searching 26 crossings in all coordinates changed their barriers by about 20% of their mean, and lowered 5 by over 0.1 eV. In a small cell, VASP's HSE06 repeated 172 sums of the two relaxation energies to 0.3% of their mean in the wider gaps, and to 0.5% in the narrower. In one more it ended in another electronic state, and was 55% higher. A barrier that rests on an extended curve is rough. Searching 61 defects again, with three times the random moves, found a lower state at 7 of their 183 stable charges (4%).", "definitions": "Q is the mass-weighted distance along the straight line from the higher charge's minimum (x = 0) to the lower's (x = 1). A charge's relaxation energy is its energy at the other's structure above its own minimum. Its phonon energy is from the cell's curvature along Q about that minimum, and its Huang–Rhys factor counts the phonons in its relaxation. A barrier on the curves is the least classical energy at which the two states meet, with the carrier at its band's edge. Tunnelling or a crossing off the line can make a real activation energy far lower, and a repulsive centre's field adds to it. Marcus's is (released − λ)²/4λ, for the mean relaxation energy λ, where the two are within twofold. A capture is inverted if it releases more than the final charge's relaxation energy. Light's energies are vertical ones, between the level and that band's edge. They're given where they lie in the gap and both charges keep the carrier on the defect, and don't show that it glows. A width is at half height, for a Gaussian. It takes one vibration along the line for all those in the cell, and so is narrower than they would give wherever soft and stiff ones both take part. A cross-section is for direct capture by many phonons alone, into one final structure, and is the coefficient over √(3kT/m), with the density-of-states mass. It leaves out capture through excited or hydrogen-like states, other vibrations, Auger capture and light, so a real one can be far larger. The carrier is taken to be in its band, though many oxides trap holes by themselves. A host's atom between the sites, with an empty site beside it, has sometimes just swung aside by about 1 Å, with its bonds whole. A small v is a vacancy.", "band_gap_eV": {"HSE06": 6.09, "DD-r²SCAN": 6.88, "HISS": 6.97, "r²SCAN": 4.94}, "level_above_valence_band_eV": {"HSE06": 5.53, "DD-r²SCAN": 6.01, "HISS": 6.28, "r²SCAN": 4.71}, "distance_between_the_minima_u½Å": {"HSE06": 2.53, "DD-r²SCAN": 2.53, "HISS": 2.55, "r²SCAN": 2.45}, "longest_move_of_an_atom_Å": {"HSE06": 0.13, "DD-r²SCAN": 0.12, "HISS": 0.12, "r²SCAN": 0.13}, "part_of_each_relaxation_energy_from_ions_beyond_the_cell_eV": 0.29, "states": [{"charge": -1, "net_spin_μB": 1, "structure_in_HSE06": "A 4-fold site of O is empty.", "relaxation_energy_eV": {"HSE06": 0.8, "DD-r²SCAN": 0.82, "HISS": 0.85, "r²SCAN": 0.73}, "phonon_energy_meV": {"HSE06": 25, "DD-r²SCAN": 26, "HISS": 26, "r²SCAN": 24}, "Huang_Rhys_factor": {"HSE06": 24.0, "DD-r²SCAN": 24.0, "HISS": 25.0, "r²SCAN": 22.0}}, {"charge": -2, "net_spin_μB": 0, "structure_in_HSE06": "A 4-fold site of O is empty.", "relaxation_energy_eV": {"HSE06": 0.72, "DD-r²SCAN": 0.75, "HISS": 0.78, "r²SCAN": 0.62}, "phonon_energy_meV": {"HSE06": 25, "DD-r²SCAN": 26, "HISS": 26, "r²SCAN": 23}, "Huang_Rhys_factor": {"HSE06": 21.0, "DD-r²SCAN": 21.0, "HISS": 22.0, "r²SCAN": 17.0}}], "electron_capture": {"reaction": "v_O(-1) + e⁻ → v_O(-2)", "centre": "repulsive", "energy_released_eV": {"HSE06": 0.56, "DD-r²SCAN": 0.86, "HISS": 0.69, "r²SCAN": 0.23}, "barrier_on_the_curves_eV": {"HSE06": 0.01, "DD-r²SCAN": 0.01, "HISS": 0.0, "r²SCAN": 0.07}, "Marcus's_barrier_eV": {"HSE06": 0.01, "DD-r²SCAN": 0.0, "HISS": 0.0, "r²SCAN": 0.07}, "emitted_light_eV": {"DD-r²SCAN": 0.11}, "absorbed_light_that_frees_the_carrier_eV": {"HSE06": 1.35, "DD-r²SCAN": 1.68, "HISS": 1.54, "r²SCAN": 0.96}, "direct_multiphonon_cross_section_at_300_K_cm²": {"HSE06": 2.2e-17, "DD-r²SCAN": 3e-17, "HISS": 2.8e-17, "r²SCAN": 2.3e-18}, "its_range_among_the_hybrids_in_decades": 0.1, "in_HSE06": {"coupling_eV_per_u½Å": 0.011, "coupling_taken_at": "v_O(-2)", "Sommerfeld_factor_at_300_K": 0.011, "coefficient_at_300_K_cm³_per_s": 1.8e-10, "cross_section_cm²": {"150 K": 6.6e-18, "450 K": 3.5e-17}, "its_activation_energy_near_300_K_eV": 0.03}}, "hole_capture": {"reaction": "v_O(-2) + h⁺ → v_O(-1)", "centre": "attractive", "energy_released_eV": {"HSE06": 5.53, "DD-r²SCAN": 6.01, "HISS": 6.28, "r²SCAN": 4.71}, "barrier_on_the_curves_eV": {"HSE06": "over 2.5", "DD-r²SCAN": "over 2.5", "HISS": "over 2.5", "r²SCAN": "over 2.5"}, "Marcus's_barrier_eV": {"HSE06": "over 2.5", "DD-r²SCAN": "over 2.5", "HISS": "over 2.5", "r²SCAN": "over 2.5"}, "emitted_light_eV": {"HSE06": 4.73, "DD-r²SCAN": 5.2, "HISS": 5.43, "r²SCAN": 3.98}, "its_width_at_0_K_eV": {"HSE06": 0.46, "DD-r²SCAN": 0.46, "HISS": 0.47, "r²SCAN": 0.44}, "absorbed_light_that_frees_the_carrier_eV": {"DD-r²SCAN": 6.76}, "doubts_on_the_cross_section": "In HSE06 the capture releases over three times its relaxation energy, where one vibration gives far too little, and other routes usually take over. An attractive centre often captures much faster through its hydrogen-like states.", "direct_multiphonon_cross_section_at_300_K_cm²": {"HSE06": "under 1e-24", "DD-r²SCAN": "under 1e-24", "HISS": "under 1e-24", "r²SCAN": "under 1e-24"}, "in_HSE06": {"coupling_eV_per_u½Å": 0.0063, "coupling_taken_at": "v_O(-1)", "Sommerfeld_factor_at_300_K": 21.0}}, "agreement_between_methods": {"the_level_lies": {"in the gap's upper half": "HSE06, DD-r²SCAN, HISS and r²SCAN"}, "the_lower_barrier_on_the_curves_is": {"the electron's": "HSE06, DD-r²SCAN, HISS and r²SCAN"}, "the_electron's_capture_is": {"not inverted": "HSE06, HISS and r²SCAN", "inverted": "DD-r²SCAN"}, "the_hole's_capture_is": {"inverted": "HSE06, DD-r²SCAN, HISS and r²SCAN"}, "range_of_λ_among_the_hybrids_as_percent_of_its_mean": 7}, "atoms_in_HSE06": {"orbital_that_takes_the_carrier": "By Löwdin's projections at x = 0.5 and one k-point, which can make like atoms differ, it has 27% on Hf3 (mostly d), 22% on Hf1 (mostly d), 17% on Hf2 (mostly d) and 11% on Hf4 (mostly d), and 3% on the half of the atoms that is furthest from the defect.", "bonds_and_near_distances_that_change_most_Å_from_-1_to_-2": ["O6–Hf5 3.052 → 2.884", "Hf1–Hf3 3.305 → 3.140", "O7–Hf3 2.394 → 2.531", "Hf3–Hf2 3.219 → 3.092", "Hf1–Hf2 3.275 → 3.162", "O10–Hf3 2.131 → 2.220", "Hf1–O9 2.227 → 2.306", "Hf2–O8 2.232 → 2.289", "Hf4–O11 2.178 → 2.232"], "shortest_distances_between_a_vacancy's_neighbours_Å": ["Hf–Hf 3.22 → 3.09 (3.41 in the perfect crystal)", "Hf–Hf 3.28 → 3.16 (3.46 in the perfect crystal)", "Hf–Hf 3.31 → 3.14 (3.52 in the perfect crystal)", "Hf–Hf 3.37 → 3.28 (3.46 in the perfect crystal)", "Hf–Hf 3.52 → 3.50 (3.52 in the perfect crystal)", "Hf–Hf 3.81 → 3.73 (3.90 in the perfect crystal)"], "columns": "atom | place at x = 0, in Å from the defect's middle | move to x = 1, in Å | moments at x = 0 and 1, in μB | Bader charges likewise", "nearest_atoms": ["Hf1 | 1.32 -0.89 -1.20 | -0.04 0.06 0.04 | 0.19 0.00 | 2.39 2.26", "Hf2 | 1.06 1.33 1.19 | 0.01 -0.01 -0.03 | 0.14 0.00 | 2.04 2.05", "Hf3 | -1.12 1.33 -1.17 | 0.09 -0.04 0.07 | 0.25 0.00 | 2.37 2.10", "Hf4 | -1.60 -0.98 1.24 | 0.00 0.02 -0.03 | 0.13 0.00 | 2.48 2.26", "O1 | -0.17 0.00 2.46 | 0.01 -0.01 0.00 | 0.00 0.00 | -1.42 -1.42", "O2 | -0.18 -0.01 -2.49 | 0.00 0.00 -0.04 | 0.02 0.00 | -1.43 -1.43", "O3 | -0.70 2.33 0.59 | 0.00 0.01 0.04 | 0.01 0.00 | -1.40 -1.40", "O4 | -2.64 0.39 0.00 | -0.04 0.02 -0.01 | 0.02 0.00 | -1.42 -1.42", "O5 | 2.65 0.36 0.02 | 0.04 -0.02 0.02 | 0.02 0.00 | -1.41 -1.40", "O6 | 0.48 2.47 -2.11 | -0.04 0.08 -0.10 | 0.03 0.00 | -1.39 -1.39", "O7 | -2.82 0.35 -2.55 | -0.03 -0.04 -0.03 | 0.00 0.00 | -1.39 -1.39", "O8 | 0.50 2.36 3.09 | 0.00 0.01 0.02 | 0.00 0.00 | -1.38 -1.38", "O9 | 3.12 -1.96 -1.96 | 0.00 0.00 -0.01 | 0.00 0.00 | -1.38 -1.38", "O10 | -2.10 3.06 -1.95 | -0.01 -0.01 0.01 | 0.01 0.00 | -1.39 -1.39", "O11 | -2.10 -1.96 3.12 | 0.00 0.00 0.02 | 0.01 0.00 | -1.39 -1.39", "Hf5 | -1.57 4.02 -3.75 | 0.02 -0.04 0.04 | 0.00 0.00 | 2.78 2.77"]}, "curves_in_HSE06": {"columns": "x | Q in u½Å | the cell's energy in eV above its own minimum, of v_O(-1) | of v_O(-2). Brackets mark a point that the curve leaves out, as one charge's electrons are changing their state there or before it, and a dash one that wasn't obtained.", "points": ["-3.31 | -8.36 | 3.888 | –", "-1.83 | -4.62 | 1.196 | –", "-1.14 | -2.87 | 0.576 | (1.413)", "-0.53 | -1.35 | 0.134 | (0.895)", "0.00 | 0.00 | 0.000 | 0.426", "0.25 | 0.63 | 0.031 | 0.249", "0.50 | 1.26 | 0.124 | 0.114", "0.75 | 1.90 | 0.281 | 0.029", "1.00 | 2.53 | 0.505 | 0.000", "1.55 | 3.92 | 1.238 | 0.151", "2.09 | 5.28 | 2.288 | 0.613", "2.62 | 6.63 | 3.682 | 1.411", "3.18 | 8.03 | 5.494 | 2.610"]}, "host_crystal": {"primitive_cell_Å": ["0.0000 5.0301 0.0000", "0.0000 0.0000 5.0588", "5.2461 0.0000 0.0000"], "supercell_matrix": [[-2, 1, -1], [1, -2, -1], [-1, -2, 1]], "nearest_image_Å": 12.4, "means_over_directions_in_r²SCAN": {"optical_permittivity": 4.71, "static_permittivity": 21.6, "mean_longitudinal_optical_phonon_meV": 81}, "masses_of_one_band_and_valley_in_HSE06": {"electron": {"density_of_states": 1.9, "harmonic_mean": 1.8}, "hole": {"density_of_states": 3.5, "harmonic_mean": 1.9}}}, "run_times": ["HSE06 relaxation and search for lower electronic states in our DFT code, 3 runs (143 atoms): 37 to 41 s each on one H200.", "HSE06 in our DFT code: both charges' relaxations, the points of both curves, and the searches for lower electronic states (143 atoms): 242 s on one H200.", "HSE06 relaxation of the perfect supercell, and band edges in the primitive cell, in our DFT code (144 atoms): 20 s on one H200.", "HSE06 electron–phonon couplings with the band edges in our DFT code (143 atoms): 196 s on one H200.", "DD-r²SCAN in our DFT code: both charges' relaxations, the points of both curves, and the searches for lower electronic states (143 atoms): 338 s on one H200.", "DD-r²SCAN relaxation of the perfect supercell, and band edges in the primitive cell, in our DFT code (144 atoms): 23 s on one H200.", "HISS in our DFT code: both charges' relaxations, the points of both curves, and the searches for lower electronic states (143 atoms): 339 s on one H200.", "HISS relaxation of the perfect supercell, and band edges in the primitive cell, in our DFT code (144 atoms): 46 s on one H200.", "r²SCAN in our DFT code: both charges' relaxations, the points of both curves, and the searches for lower electronic states (143 atoms): 1,590 s on 32 vCPUs (AMD EPYC).", "r²SCAN relaxation of the perfect supercell, and band edges in the primitive cell, in our DFT code (144 atoms): 34 s on 32 vCPUs (AMD EPYC)."]}